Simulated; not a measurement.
{"formula": "HfTiIn2", "space_group": "P4/mmm", "property": "optical response and colour of a metal", "method": {"name": "r²SCAN", "program": "dft", "known_error": "In our tests on 21 metals, its reflectance near 633 nm missed the measured one by 4 percentage points in the median, but by 19 to 28 in copper, TiN and AuAl₂, and in an earlier test by 38 in VN."}, "notes": ["The spectrum is that of independent particles, without local fields or spin–orbit coupling. The free electrons' damping isn't calculated, but taken as 0.1 eV. The transitions between bands are smeared by 0.1 eV, and their lifetimes, which would smooth peaks and dips, are left out.", "A reflectance is a flat surface's at normal incidence, and the colour is that of its mirror reflection in daylight. They and ε are means over polarisations. The film is free-standing and has that mean ε, and the sunlight is AM1.5G. The sphere is far smaller than the wavelength, and a value for a range is a mean over photon energy.", "These are the figures of the magnetic order that is given, and can change much with that order. The plasma energy and colour can be far off if the moments are false. Its magnetic order, with its orbitals, has less symmetry than the structure, and so adds to any difference between polarisations. Domains, or warmth, would average that part out.", "The lowest plasmon is taken as the first energy at which ε₁ rises through zero with an ε₂ under 2, or under 5 if that zero is sharp. The strongest peak of energy loss can lie far higher. Over 8 eV ε₁ often grazes zero, so the plasmon can be many eV wide, and another zero could have counted. Its energy hasn't been tested against measurement."], "caution": "The crystal's structure or ground state is in some doubt; see the notes after the results.", "values": {"unscreened_plasma_energy_of_free_electrons_eV": 3.55, "polarisation_of_plasmon_and_onset": "across c", "lowest_plasmon_eV": 13.68, "interband_onset_eV": null, "reflectance_percent": {"450 nm": 46, "550 nm": 46, "633 nm": 48, "650 nm": 48}, "permittivity_at_633_nm": {"ε1": 3.6, "ε2": 17}, "interband_ε2": {"0.5 eV": 46, "0.75 eV": 33, "1 eV": 31, "1.25 eV": 25, "1.5 eV": 21, "2 eV": 16, "3 eV": 15, "5 eV": 12}, "colour_CIELAB": {"L*": 74, "a*": 1, "b*": 1, "C*": 1}, "sunlight_absorbed_by_an_opaque_piece_percent": 47, "daylight_through_a_10_nm_film_percent": 28, "width_of_hyperbolic_range_eV": null, "absorption_of_a_small_sphere_in_water_um2_per_um3": {"400 to 700 nm": 14, "700 to 1350 nm": 6.1}, "mean_interband_ε2_from_800_to_2500_nm": 30}, "structure": {"cell": {"a": 4.306, "c": 4.377}, "sites": [["Hf", "1a", 0, 0, 0], ["Ti", "1c", 0.5, 0.5, 0], ["In", "2e", 0, 0.5, 0.5]], "relaxed_in": "r²SCAN", "starting_structure": "a calculated one from the Alexandria database"}, "ground_state": {"method": "r²SCAN", "program": "dft", "energy_above_hull_meV_per_atom": 0, "magnetic_order": "antiferromagnetic"}, "notes_on_the_results": {"notes": ["The free electrons' plasma energy is 3.55 eV (3.7 across c and 3.2 along c). The plasmon is given for light polarised across c, where the crystal conducts best. That polarisation's ε₁ first rises through zero at 1.60 eV, but with an ε₂ of 18 that is too damped to count as a plasmon. The lowest zero that is sharp, or has little loss, is the plasmon at 13.68 eV.", "For light polarised across c, the ε₂ of the transitions between bands is already over 1 at 0.3 eV, the lowest energy that is looked at, so no onset is given. A clear window, in which it stays under 1 just above the plasmon, is looked for only where the plasmon lies under 5 eV.", "At 633 nm, depending on the polarisation, it reflects 46% across c and 50% along c, a contrast of 4 points.", "The absorption of a small sphere of it in water has no strong, clear peak between 0.5 and 5 eV, but rises to 43 μm² per μm³ by 5 eV. The sphere's plasmon needs ε₁ near −3.5 and a small ε₂.", "From 4.19 eV to 5.49 eV, ε₁ is negative for one polarisation and positive for another, and that is the widest of several such stretches. But to count as hyperbolic it has to be larger in size than ε₂ in both, and no such range is 0.05 eV wide. Within that stretch it comes nearest at 4.89 eV, where ε is −1.9 + 13i across c and 1.5 + 10i along c.", "The order of its spins splits polarisations that the structure makes alike, so its contrast between polarisations and any hyperbolic range may owe something to that order, and aren't given as values.", "The remaining notes are on the crystal's structure and ground state.", "Only some starts reach its moments, and DFT often gives such a metal moments that the real one lacks, so this one's may not be real.", "In its magnetic order, a distortion strains the crystal by up to 0.2%, which is averaged out in the structure that is given."]}, "run_times": {"this_property": ["r²SCAN single point with independent-particle optics (8 atoms, 512 k-points, 133 bands, k·p interpolation between the k-points, spin-polarised): 85 s on 16 vCPUs (AMD EPYC)."]}}